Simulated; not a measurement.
{"formula": "TlCuZrTe2Se", "space_group": "Cmcm", "property": "band gap", "method": {"name": "HSE06, without phonons or spin–orbit coupling, but for the values that name the coupling", "program": "dft", "known_error": "In our tests on nine compounds of Cu with an early transition metal, HSE06 was usually too wide, by 0.3 eV on average, and in two such oxides of Ag it was within 0.25."}, "notes": ["The change that spin–orbit coupling makes to the gap is from HSE06 made self-consistent with it."], "caution": "Some of these results are doubtful; see the notes after them.", "structure": {"cell": {"a": 4.006, "b": 15.09, "c": 10.346}, "sites": [["Tl", "4c", 0, 0.2652, 0.25], ["Cu", "4c", 0, 0.532, 0.25], ["Zr", "4a", 0, 0, 0], ["Te", "8f", 0, 0.3643, 0.552], ["Se", "4c", 0, 0.9397, 0.25]], "relaxed_in": "r²SCAN+rVV10", "starting_structure": "a calculated one from the Open Quantum Materials Database"}, "values": {"band_gap_eV": 0.41, "gap_type": "direct", "valence_top_at": "Γ", "conduction_bottom_at": "Γ", "least_direct_gap_eV": 0.41, "band_gap_with_spin_orbit_eV": 0.3, "least_direct_gap_with_spin_orbit_eV": 0.3}, "ground_state": {"method": "r²SCAN+rVV10", "program": "dft", "energy_above_hull_meV_per_atom": 0, "band_gap_eV": 0.07, "band_gap_with_spin_orbit_eV": 0.0, "magnetic_order": "none"}, "notes_on_the_results": {"notes": ["In so narrow a gap the coupling may have inverted the bands, which this calculation doesn't check."]}, "run_times": {"this_property": ["HSE06 single point with band energies, 6 runs (12 atoms): from 22 s (48 k-points, bands at 4 k-points) to 84 s (81 k-points, bands at 5 k-points) on 16 vCPUs, summing to 4.4 min.", "HSE06 single point, 3 runs (12 atoms): from 22 s (20 k-points) to 1.8 min (81 k-points) on 16 vCPUs (Intel Xeon), summing to 2.8 min.", "HSE06+SOC single point (12 atoms, 48 k-points): 4.9 min on 32 vCPUs (Intel Xeon).", "HSE06+SOC single point with band energies, 2 runs (12 atoms, 48 k-points, bands at 4 k-points): 13 min each on 16 vCPUs (Intel Xeon).", "Together these used 11 vCPU-hours."]}}